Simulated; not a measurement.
{"formula": "NaEu2AlP3", "space_group": "C2/m", "property": "electric field gradients and quadrupole couplings", "method": {"name": "r²SCAN", "program": "dft", "known_error": "In our tests on 74 crystals, none a known magnet or with a U, 83 quadrupole couplings lay typically 10% from the measured ones, but small ones can be far off, and in four salts with nearly degenerate d orbitals Fe's Mössbauer splittings were mostly 1.6 to 3 times too large."}, "notes": ["The gradients are for atoms at rest. Vzz is the tensor's principal value of largest size. A coupling is the size of eQVzz/h, for the isotope's tabulated quadrupole moment Q (Stone, IAEA, INDC(NDS)-0833, 2021). A site's number counts its element's sites in the structure's order.", "Spin–orbit coupling is left out, which can move the gradients at and beside Eu. In our tests it moved some heavy elements' by next to nothing, and Bi's in Bi₂Se₃ by over half.", "We haven't compared a gradient at Eu with measurement, so the known error doesn't cover it.", "The gradients are those of the magnetic state, whose order, uneven filling of the orbitals or slight distortion can give a site a gradient or an asymmetry that the structure's symmetry forbids. Where it makes a site's atoms differ, the largest is given. An NQR line leaves out the hyperfine field of that order, which would split it.", "The remaining notes are on the crystal's structure and ground state.", "r²SCAN can make the volume of a compound of divalent Eu 5% too small.", "r²SCAN can choose the wrong magnetic order in a metal."], "caution": "Some of these results are doubtful; see the notes after them.", "values": {"sites": {"Na1": {"Vzz_1e21_V_per_m2": -0.79, "asymmetry": 0.69, "isotope": "23Na", "quadrupole_coupling_size_MHz": 1.98, "highest_NQR_line_MHz": 1.07}, "Na2": {"Vzz_1e21_V_per_m2": -1.57, "asymmetry": 0.51, "isotope": "23Na", "quadrupole_coupling_size_MHz": 3.95, "highest_NQR_line_MHz": 2.06}, "Eu1": {"Vzz_1e21_V_per_m2": -6.85, "asymmetry": 0.13, "isotope": "151Eu", "quadrupole_coupling_size_MHz": 149, "highest_NQR_line_MHz": 44.7}, "Eu2": {"Vzz_1e21_V_per_m2": -9.52, "asymmetry": 0.87, "isotope": "151Eu", "quadrupole_coupling_size_MHz": 208, "highest_NQR_line_MHz": 56.2}, "Eu3": {"Vzz_1e21_V_per_m2": 5.91, "asymmetry": 0.75, "isotope": "151Eu", "quadrupole_coupling_size_MHz": 129, "highest_NQR_line_MHz": 35.6}, "Al1": {"Vzz_1e21_V_per_m2": -0.94, "asymmetry": 0.42, "Vzz_axis": "at 23° to its shortest bond (to P)", "isotope": "27Al", "quadrupole_coupling_size_MHz": 3.31, "highest_NQR_line_MHz": 0.963}, "Al2": {"Vzz_1e21_V_per_m2": 0.84, "asymmetry": 0.78, "Vzz_axis": "towards a neighbouring P", "isotope": "27Al", "quadrupole_coupling_size_MHz": 2.96, "highest_NQR_line_MHz": 0.812}, "P1": {"Vzz_1e21_V_per_m2": 11.1, "asymmetry": 0.01}, "P2": {"Vzz_1e21_V_per_m2": 2.65, "asymmetry": 0.14}, "P3": {"Vzz_1e21_V_per_m2": 9.05, "asymmetry": 0.27}, "P4": {"Vzz_1e21_V_per_m2": -1.97, "asymmetry": 0.49}, "P5": {"Vzz_1e21_V_per_m2": -3.79, "asymmetry": 0.69}}}, "structure": {"cell": {"a": 13.312, "b": 8.85, "c": 11.386, "beta": 108.67}, "sites": [["Na", "4g", 0, 0.1956, 0], ["Na", "4i", 0.0159, 0, 0.7574], ["Eu", "4e", 0.25, 0.25, 0], ["Eu", "4h", 0, 0.2539, 0.5], ["Eu", "8j", 0.1896, 0.2701, 0.3198], ["Al", "4i", 0.3378, 0, 0.2671], ["Al", "4i", 0.4705, 0, 0.1159], ["P", "4i", 0.1597, 0, 0.4946], ["P", "4i", 0.1634, 0, 0.1314], ["P", "4i", 0.329, 0, 0.4788], ["P", "4i", 0.3572, 0, 0.8995], ["P", "8j", 0.0639, 0.292, 0.7723]], "relaxed_in": "r²SCAN", "starting_structure": "a calculated one from the Materials Project"}, "ground_state": {"method": "r²SCAN", "program": "dft", "energy_above_hull_meV_per_atom": 0, "magnetic_order": "ferromagnetic", "kind_of_order_is_decided_in_this_method": false}, "notes_on_the_results": {"notes": ["By Löwdin's projections, Al1's p orbital along the axis of Vzz holds 0.62 electrons, and the two across it 0.63 each on average; Al2's p orbital along the axis of Vzz holds 0.61 electrons, and the two across it 0.64 each on average. These counts move charge from anions to cations, so they compare only between sites with like neighbours, and to about 0.03 electron. In our tests an imbalance of under 0.2 electron followed the gradient poorly.", "At Na1, Na2, Eu1, Eu2, Eu3, P1, P2, P3, P4 and P5, a coarser mesh of k-points may change the gradient by up to a quarter, or by 0.04 × 10²¹ V/m² where it is small.", "Where the asymmetry is near 1, Vzz's sign and axis say little.", "The remaining notes are on the crystal's structure and ground state.", "The magnetic order is undecided, since the lowest states are too close to rank with confidence.", "r²SCAN puts europium's filled 4f states too high, which often closes a gap, and then makes its magnetic order unreliable. In that functional the crystal's electrons nearly fill whole bands, so the real one may well be a semiconductor."]}, "run_times": {"this_property": ["r²SCAN single point with electric field gradients, 2 runs (28 atoms, spin-polarised): 93 s (96 k-points) and 2.0 min (180 k-points) on 16 vCPUs (AMD EPYC).", "r²SCAN single point (28 atoms, 144 k-points, spin-polarised): 3.4 min on 16 vCPUs (AMD EPYC).", "Together these used 1.9 vCPU-hours."]}}